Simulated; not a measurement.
{"material": "P4₁2₁2 SiO₂(001) on Im-3m Mo(100)", "what": "A dielectric film's permittivity, and the inverse capacitance of its ideal interface, calculated in r²SCAN+rVV10", "check_against_measurements": "The interface capacitance from this method failed its check against measurements, so it is only an ideal, abrupt interface's and shouldn't be taken for a real device's. On six measured capacitors it did worse than guessing, being about 60 m²/F too low for two of amorphous Al₂O₃, for which sapphire stood in, and from 7 too low to 9 too high for the others. The permittivities were far better than guessing, but also missed the bars that were set beforehand: the static one through a few crystals with soft modes, and the electronic one narrowly.", "cell": {"method": "Both lattices are from r²SCAN+rVV10 in VASP, and the electrode is strained to fit the film. This is the pair's smallest fit, whose faces needn't be those that would grow. The learned potential PET-MAD, with D3's dispersion, relaxed 32 placings and chose the endings and how the two lie. r²SCAN+rVV10 in our DFT code then relaxed the stack to 0.01 eV/Å, within any symmetry that it nearly had, and with the electrode's last 3 Å held where that potential left it. The DFT runs have no spin. It wasn't searched for unstable modes, and nothing tests whether the two would react.", "film": {"bulk_lattice_lengths_A": [4.954, 4.954, 6.855], "atoms": 90, "thickness_between_outer_atoms_A": 25.6, "plane_at_the_interface_before_relaxing": "2 O"}, "electrode": {"bulk_lattice_lengths_A": [3.149, 3.149, 3.149], "atoms": 35, "thickness_between_outer_atoms_A": 9.3, "plane_at_the_interface_before_relaxing": "5 Mo", "strain_in_the_plane": "−0.5% and −0.5%"}, "shortest_distance_across": "2.04 Å, from the electrode's Mo to the film's O"}, "definitions": "The permittivity is along the film's normal. For a film of thickness t, 1/C per area is t/(ε ε₀) plus this one interface's inverse capacitance, and a capacitor's other interface adds its own. t counts from where the film would begin if all its atoms had the density of its middle, and each Å by which that plane is moved into the film adds 11.29/ε m²/F. A negative value only means that the film acts thinner than t. The added oxide thickness is the same quantity in Å of SiO₂. The electrode's imperfect screening is included. A small part of that, the Fermi level's rise within its bands, was worked out from its levels outside the program. Here t counts from 1.11 Å above the electrode's highest atom. Our DFT code's own output counts t from the input's dielectric_boundary, midway between the two sides, and lacks that small part, so it prints another value.", "with_relaxed_ions": {"method": "r²SCAN+rVV10, on 4×4 k-points with 0.15 eV of Gaussian smearing. A charged sheet over the film draws in 3×10¹² electrons per cm², and the values come from a straight line through the potential's change in the film. The ions relax in its field, at 0 K, with the film free along its normal and in shear but clamped in its plane. Constant forces cancel those that the first relaxation left.", "program": "Our DFT code (PAW, 500 eV)", "known_error": "The permittivity was a median of 4% from measurements at room temperature, on 39 crystals, but four of the five measured above 30 came out 18 to 110% too high. The inverse capacitance failed its check, and in trials on about 40 stacks a thicker film, a tighter relaxation or an electrode's finer k-mesh moved it by up to 0.8 m²/F, but for one that then fell into another structure.", "errors_from_the_lines_bend_and_any_leak_alone": {"permittivity": 0.03, "inverse_capacitance_m2_per_F": 0.3}, "static_permittivity": 3.86, "inverse_interface_capacitance_m2_per_F": -2.1, "added_oxide_thickness_A": -0.7}, "with_frozen_ions": {"method": "r²SCAN+rVV10, on 4×4 k-points with 0.15 eV of Gaussian smearing. A charged sheet over the film draws in 3×10¹² electrons per cm², and the values come from a straight line through the potential's change in the film. The ions are frozen.", "program": "Our DFT code (PAW, 500 eV)", "known_error": "The permittivity was 5% too high on average, against 36 measured crystals. This inverse capacitance wasn't compared with measurements. A k-mesh twice as fine moved it by up to 0.3 m²/F on ten electrodes. VASP repeated it within 0.5 on five of the six stacks that had a value in both codes.", "errors_from_the_lines_bend_and_any_leak_alone": {"permittivity": 0.002, "inverse_capacitance_m2_per_F": 0.07}, "electronic_permittivity": 2.25, "inverse_interface_capacitance_m2_per_F": -2.0, "added_oxide_thickness_A": -0.7}, "bulk_crystal": {"method": "The dielectric response of the film's bulk crystal in r²SCAN+rVV10, along the film's normal, at 0 K and in a fixed cell", "program": "our DFT code", "known_error": "Against measurements, the electronic value was 5% too high on average (41 crystals). The static one was a median of 5% off (43), but up to 60% too high where a mode is soft, and over three times too high in rutile.", "pressure_at_this_lattice_GPa": -0.6, "static_permittivity": 3.85, "electronic_permittivity": 2.24}, "structure": {"about": "As relaxed above. The first 90 atoms are the film's.", "cell_in_the_plane_A": [[4.954, 4.954], [-4.954, 4.954]], "symbols": "O Si O O Si O O Si O O Si O O Si O O Si O O Si O O Si O O Si O O Si O O Si O O Si O O Si O O Si O O Si O O Si O O Si O O Si O O Si O O Si O O Si O O Si O O Si O O Si O O Si O O Si O O Si O O Si O O Si O O Si O Mo Mo Mo Mo Mo Mo Mo Mo Mo Mo Mo Mo Mo Mo Mo Mo Mo Mo Mo Mo Mo Mo Mo Mo Mo Mo Mo Mo Mo Mo Mo Mo Mo Mo Mo", "positions_A": "-4.11 6.82 42.35; -4.44 6.10 41.06; 1.45 4.47 40.41; 0.87 1.92 39.63; 1.44 3.33 39.21; 2.98 3.29 38.70; 0.54 3.95 38.01; 4.01 3.89 37.62; -1.25 5.57 37.08; -1.08 8.04 36.23; -1.49 6.53 35.82; -3.05 6.46 35.42; -0.59 6.08 34.55; 0.89 1.01 34.26; 1.22 4.38 33.76; 1.10 1.91 32.93; 1.47 3.42 32.50; 3.02 3.52 32.06; 0.56 3.83 31.23; 3.99 3.98 30.85; -1.18 5.57 30.37; -1.25 8.05 29.53; -1.52 6.51 29.11; -3.07 6.32 28.72; -0.61 6.15 27.83; 0.92 0.98 27.48; 1.13 4.38 27.00; 1.26 1.89 26.19; 1.49 3.42 25.75; 3.03 3.64 25.33; 0.56 3.75 24.47; 3.97 4.02 24.07; -1.10 5.57 23.63; -1.33 8.05 22.80; -1.51 6.50 22.37; -3.06 6.20 22.01; -0.60 6.20 21.07; -4.00 5.92 20.73; 1.07 4.39 20.18; 1.41 1.88 19.49; 1.52 3.41 18.99; 3.07 3.76 18.63; 0.55 3.57 17.69; -0.98 8.41 17.31; -1.34 6.86 16.81; 3.78 5.82 40.79; 2.29 5.80 40.46; -3.87 4.58 40.72; 1.47 7.07 40.04; -3.43 3.68 39.50; -1.91 3.90 39.00; 0.55 8.72 38.21; -1.03 4.09 37.66; 3.65 5.45 37.33; -1.44 3.00 36.54; -1.60 1.47 36.06; 1.83 6.21 35.56; -0.61 1.16 34.83; 0.98 5.91 34.22; -3.80 4.42 33.86; 1.39 6.90 33.02; -3.43 3.50 32.59; -1.90 3.76 32.15; 0.56 8.76 31.33; -0.99 4.04 30.84; 3.72 5.53 30.47; -1.40 3.06 29.63; -1.57 1.52 29.19; 1.85 6.23 28.73; -0.61 1.19 27.94; 0.94 5.92 27.44; -3.82 4.38 27.06; 1.34 6.87 26.20; -3.45 3.47 25.78; -1.92 3.74 25.36; 0.56 8.76 24.52; -0.98 4.03 24.07; 3.76 5.56 23.65; -1.42 3.09 22.83; -1.56 1.55 22.38; 1.88 6.23 21.92; -0.58 1.26 21.13; 0.93 5.93 20.64; -3.90 4.37 20.27; 1.34 6.88 19.39; -3.41 3.49 19.02; -1.90 3.87 18.62; 0.61 8.71 17.68; -1.06 3.71 17.20; -1.36 2.11 16.73; 0.14 2.37 6.00; -1.84 3.36 7.37; 0.14 2.37 8.99; -1.84 3.35 10.56; 0.15 2.37 12.12; -1.84 3.35 13.71; 0.22 2.49 15.21; -0.85 5.35 6.00; -2.83 6.33 7.37; -0.85 5.34 9.00; -2.83 6.33 10.55; -0.85 5.35 12.14; -2.88 6.25 13.70; -1.03 5.45 15.33; 2.13 6.34 6.00; 0.14 7.32 7.37; 2.13 6.33 8.99; 0.14 7.31 10.55; 2.13 6.32 12.13; 0.19 7.35 13.71; 2.42 6.34 15.23; -3.82 4.36 6.00; 4.10 5.34 7.37; -3.82 4.35 8.99; 4.10 5.34 10.56; -3.82 4.33 12.11; 4.12 5.34 13.71; -3.85 4.25 15.22; 3.12 3.36 6.00; 1.13 4.35 7.37; 3.11 3.35 8.99; 1.13 4.35 10.56; 3.11 3.35 12.11; 1.10 4.38 13.71; 3.07 3.31 15.10"}, "run_times": ["structure search with the learned potential PET-MAD and D3 (125 atoms): 405 s on 16 vCPUs (AMD EPYC).", "r²SCAN+rVV10 relaxation of the stack in our DFT code (125 atoms): 1,409 s on 16 vCPUs (AMD EPYC).", "r²SCAN+rVV10 gating of the stack with frozen ions in our DFT code (125 atoms): 631 s on 16 vCPUs (AMD EPYC).", "r²SCAN+rVV10 gating of the stack with relaxed ions in our DFT code (125 atoms): 2,025 s on 32 vCPUs (AMD EPYC).", "r²SCAN+rVV10 dielectric response of the bulk crystal in our DFT code (12 atoms): 39 s on 16 vCPUs (AMD EPYC)."]}